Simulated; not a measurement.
{"formula": "Cs2CeMg3Cl12", "space_group": "R-3m", "property": "band gap", "method": {"name": "HSE06, without phonons or spin–orbit coupling, but for the values that name the coupling", "program": "dft", "known_error": "In our three tests on gaps that end in an empty f level, HSE06 without spin–orbit coupling lay 0 to 1.1 eV above the measured optical gap."}, "notes": ["HSE06's band edges were sought on its k-mesh, at points where the ground state's bands lie at or near their edges, and where its own levels pointed to a narrower gap. So a place that symmetry doesn't fix is usually taken from those bands, and is only rough.", "Coordinates of k are in the reciprocal axes of the conventional cell."], "structure": {"cell": {"a": 9.079, "c": 23.893}, "sites": [["Cs", "6c", 0, 0, 0.4105], ["Ce", "3a", 0, 0, 0], ["Mg", "9d", 0.5, 0, 0.5], ["Cl", "18h", 0.1326, 0.8674, 0.1833], ["Cl", "18h", 0.1411, 0.8589, 0.9412]], "relaxed_in": "r²SCAN+rVV10", "starting_structure": "a calculated one from the Alexandria database"}, "values": {"band_gap_eV": 2.25, "gap_type": "direct", "valence_top_at": "near k = (0.33, 0.33, 0)", "conduction_bottom_at": "near k = (0.33, 0.33, 0)", "least_direct_gap_eV": 2.25, "band_gap_with_spin_orbit_eV": 2.17}, "ground_state": {"method": "r²SCAN+rVV10", "program": "dft", "energy_above_hull_meV_per_atom": 101, "band_gap_eV": 0.96, "magnetic_order": "none"}, "notes_on_the_results": {"notes": ["The conduction bands are as low at the zone-boundary point k = (0, 0, 1.5), to within 0.01 eV.", "The gap with spin–orbit coupling is HSE06's, less the 0.08 eV that the coupling takes from the gap in r²SCAN on this structure."]}, "run_times": {"this_property": ["HSE06 single point with band energies (18 atoms, 3×3×3 k-mesh, bands at 3 k-points): 3.3 min on 16 vCPUs (Intel Xeon).", "r²SCAN single point, 2 runs (18 atoms): 11 s (4×4×4 k-mesh) and 15 s (16 k-points) on 4 vCPUs.", "r²SCAN single point with band energies (18 atoms, 50 k-points, bands at 33 k-points): 12 s on 16 vCPUs (Intel Xeon).", "r²SCAN single point with band energies (18 atoms, 50 k-points, bands at 12 k-points): 27 s on 4 vCPUs (Intel Xeon).", "r²SCAN+SOC single point with band energies (18 atoms, 3×3×3 k-mesh, with a search for the band edges over many further k-points): 24 s on 16 vCPUs (Intel Xeon).", "Together these used 66 vCPU-minutes.", "Of these, the runs added for a study of the band edges with spin–orbit coupling (methods run: r²SCAN, r²SCAN+SOC) used 13 vCPU-minutes.", "A calculation may also rest on runs that weren't added for it."]}}